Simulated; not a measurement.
{"formula": "NaAgCrBr6", "space_group": "P312", "property": "magnetic ordering temperature, exchange couplings and magnons", "method": {"name": "r²SCAN linear response, with a classical Monte Carlo", "program": "The DFT code and UppASD 6.0.2"}, "notes": ["The spins are turned slightly, with all the electrons free to relax, and the energy is mapped on E = −Σ J e·e over pairs of unit vectors, so a positive J favours parallel spins.", "The response leaves out the U with which the crystal was relaxed.", "The Curie–Weiss temperature is much rougher than an ordering temperature, and can have the wrong sign where couplings compete.", "A coupling's neighbours are the number of such pairs that an atom of its first site has, on average.", "The remaining notes are on the crystal's structure and ground state.", "r²SCAN+U+rVV10 can choose the wrong magnetic order, or give one to a crystal that really has none."], "caution": "Some of these results are doubtful; see the notes after them.", "values": {"curie_temperature_K": 76, "mean_field_temperature_K": 85, "curie_weiss_temperature_K": 85, "model_keeps_the_order": true, "magnon_bandwidth_meV": 26, "mean_spins_with_what_they_induce_μB": {"Cr": 2.0}, "chief_couplings": [{"pair": "Cr–Cr", "distance_Å": 6.23, "neighbours": 2, "J_meV": 1.38}, {"pair": "Cr–Cr", "distance_Å": 6.74, "neighbours": 6, "J_meV": 1.17}, {"pair": "Cr–Cr", "distance_Å": 9.18, "neighbours": 6, "J_meV": 0.7}, {"pair": "Cr–Cr", "distance_Å": 9.18, "neighbours": 6, "J_meV": 0.51}, {"pair": "Cr–Cr", "distance_Å": 11.68, "neighbours": 6, "J_meV": 0.16}, {"pair": "Cr–Cr", "distance_Å": 12.46, "neighbours": 2, "J_meV": 0.14}, {"pair": "Cr–Cr", "distance_Å": 13.23, "neighbours": 12, "J_meV": 0.12}, {"pair": "Cr–Cr", "distance_Å": 14.17, "neighbours": 12, "J_meV": 0.09}]}, "structure": {"cell": {"a": 6.741, "c": 6.23}, "sites": [["Na", "1a", 0, 0, 0], ["Ag", "1d", "1/3", "2/3", 0.5], ["Cr", "1f", "2/3", "1/3", 0.5], ["Br", "6l", 0.3708, 0.0241, 0.7362]], "relaxed_in": "r²SCAN+U+rVV10 (U = 1 eV on Cr)", "starting_structure": "a calculated one from the Alexandria database"}, "ground_state": {"method": "r²SCAN+U+rVV10", "program": "dft", "energy_above_hull_meV_per_atom": 63, "magnetic_order": "ferrimagnetic"}, "notes_on_the_results": {"notes": ["An oxide or a halide without a gap is often a false metal, whose couplings can be far from the real crystal's.", "In this calculation it is a metal. The moments on Ag (0.26 μB) and Br (0.11 μB) count as induced, and not as spins. Induced moments are by Hirshfeld's partitioning.", "All of one atom's couplings add up to: Cr +22.0 meV. The model fades them out between 12 and 24 Å, and each sum is of the faded ones, though the chief couplings are given whole.", "In the model this order is stable against every small turn, so no spiral, canting or other order lies lower.", "The magnons are from linear spin-wave theory without anisotropy, and the stiffness D of ħω = Dq² is 329 meV Å². That is an exchange stiffness A of 1.1 pJ/m. But the long waves depend too much on distant couplings for that to be given as a value. The higher magnons would be broadened by the electrons' spin flips.", "The response is on a k-mesh of 512 points, with a smearing of 0.1 eV.", "A metal's distant couplings converge slowly. In our test on 142 metals of up to 16 atoms, by the force theorem, a k-mesh 1.5 times as fine, with the couplings faded out by 36 Å, changed the mean-field temperature by a median 1%. It changed those stiffnesses and magnon speeds that we would give as values by a median 3%, and one in ten by over 14%, and it reversed the order's stability against small turns in 9 of the metals.", "The remaining notes are on the crystal's structure and ground state.", "The crystal comes out as a metal with its U, which suits insulators: a U favours moments, and an order of charges or orbitals that would open a gap can be missed."]}, "run_times": {"this_property": ["r²SCAN single point (9 atoms, 80 k-points, spin-polarised, light settings): 11 s on 4 vCPUs (AMD EPYC).", "r²SCAN single point with exchange couplings (9 atoms, 8×8×8 k-mesh, spin-polarised): 14 min on 8 vCPUs (Intel Xeon).", "UppASD, classical Heisenberg Monte Carlo temperature scan with the model's ground state and spin waves (1 spin and 114 couplings per cell, supercells of some thousands of spins): 2.1 min on 2 vCPUs (AMD EPYC).", "Together these used 1.9 vCPU-hours."]}}